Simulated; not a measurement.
{"formula": "KCe(NH2)4", "space_group": "C2/c", "property": "orbital make-up of the electronic states", "method": {"name": "r²SCAN, with Löwdin's projections of the states", "program": "our DFT code", "known_error": "In our tests on 61 crystals, our DFT code and VASP agreed within 0.05 eV on a centre and 1 point on a share nine times in ten, but another choice of orbitals often changes a share by 10 to 60% of itself, and typically moves a centre by 0.1 eV, or by 0.3 for an early metal's d and 0.7 for a metal's p."}, "notes": ["Our DFT code projects the states on free atoms' orbitals, made orthogonal by Löwdin's method, and our own script averages over energy, so counts and shares are approximate.", "A shell's centre is the mean energy of the middle 80% of its filled states, over all its element's atoms, and its marks are the means around their 10% and 90% points. Its count includes its share of the bonds, so a formally empty shell has one too.", "What a shell has below the lowest energy that is counted, as in the 2s bands of N, O and F, is left out, so its count can be short.", "Energies are from the valence-band top, and states are counted down to −12 eV, or −17 for K 3p. A shell may have gaps between its marks, so its centre is a mean and needn't be a level. Weight in a distant band can pull a mark far out, and the centre too.", "The shares of the highest filled and the lowest empty state are means over any states that are degenerate with them. Those within 0.3 eV can differ, since a flatter band nearby can outweigh that state.", "The d shell of Ce is wide enough to take in part of the neighbours' states, so its weight in the filled states can be too high.", "These states are calculated without spin–orbit coupling, which would split Ce 4f.", "The remaining notes are on the crystal's structure and ground state.", "r²SCAN leaves the 4f electron of trivalent Ce at the Fermi level, which can make an insulator a metal. A partly filled 4f shell has several states in r²SCAN, and a calculation can end in one that is up to 0.1 eV per atom above the lowest.", "Beside the open 4f shell of trivalent Ce, Eu or Yb, the gap in r²SCAN usually opens at the 4f levels, and was 4 to 8 times too narrow in our tests on five oxides.", "r²SCAN can choose the wrong magnetic order, or give one to a crystal that really has none."], "caution": "Some of these results are doubtful; see the notes after them.", "structure": {"cell": {"a": 7.404, "b": 16.956, "c": 6.21, "beta": 121.46}, "sites": [["K", "4e", 0, 0.194, 0.25], ["Ce", "4e", 0, 0.4305, 0.25], ["N", "8f", 0.2207, 0.4515, 0.7197], ["N", "8f", 0.222, 0.3294, 0.2134], ["H", "8f", 0.1281, 0.158, 0.7436], ["H", "8f", 0.1317, 0.0241, 0.1954], ["H", "8f", 0.1569, 0.3029, 0.0409], ["H", "8f", 0.2228, 0.4162, 0.8544]], "relaxed_in": "r²SCAN", "starting_structure": "a guess, made by putting other elements into another crystal's structure, and relaxing or resizing it with learned potentials"}, "values": {"filled_shells": {"K 3p": {"electrons_per_atom": 5.9, "centre_eV": -15.28, "lower_mark_eV": -15.4, "upper_mark_eV": -15.2}, "Ce 5d": {"electrons_per_atom": 1.2, "centre_eV": -4.85, "lower_mark_eV": -6.9, "upper_mark_eV": -3.0}, "Ce 4f": {"electrons_per_atom": 1.2, "centre_eV": -0.37, "lower_mark_eV": -3.6, "upper_mark_eV": 0.0}, "N 2p": {"electrons_per_atom": 4.3, "centre_eV": -5.25, "lower_mark_eV": -8.7, "upper_mark_eV": -2.8}, "H 1s": {"electrons_per_atom": 0.4, "centre_eV": -8.22, "lower_mark_eV": -8.9, "upper_mark_eV": -5.4}}, "shares_within_0.3_eV_of_the_valence_band_top_percent": {"Ce 4f": 99}, "shares_within_0.3_eV_of_the_conduction_band_bottom_percent": {"H 1s": 17, "N 2p": 6, "Ce 4f": 4, "the rest": 72}, "shares_of_the_highest_filled_state_percent": {"Ce 4f": 100}, "shares_of_the_lowest_empty_state_percent": {"H 1s": 16, "N 2p": 5, "Ce 4f": 1, "the rest": 78}, "other_spins_edge_below_the_valence_band_top_eV": 2.58, "other_spins_edge_above_the_conduction_band_bottom_eV": 0.02, "top_and_bottom_have_opposite_spins": false}, "ground_state": {"method": "r²SCAN", "program": "our DFT code", "energy_above_hull_meV_per_atom": 0, "magnetic_order": "ferromagnetic", "kind_of_order_is_decided_in_this_method": false}, "notes_on_the_results": {"notes": ["The highest energy at which K 3p holds most of the states is −15.14 eV, and the next band begins 6.00 eV above that.", "The rest of the states lies in shells that aren't named, such as most elements' outer s, or in no orbital, as between the atoms. At the conduction-band bottom it is so large that the named shells are a poor description. Most metals' empty p shells aren't projected on, so their neighbours' counts and shares take in part of that weight.", "The remaining notes are on the crystal's structure and ground state.", "The magnetic order is undecided, since the lowest states are too close to rank with confidence."]}, "run_times": {"this_property": ["Our DFT code, r²SCAN single point with density of states (28 atoms, 6×6×6 k-mesh, 10×10×10 k-mesh for the density of states, spin-polarised): 1.9 min on 16 vCPUs (AMD EPYC)."]}}